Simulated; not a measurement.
{"material": "A free film of anatase (I4₁/amd) TiO2 with (001) faces, 6 layers of cations thick, with its lattice free, bare", "series": ["A free film of anatase (I4₁/amd) TiO2 with (001) faces, 6 layers of cations thick, bare. What changes is the strain."], "method": "Plane-wave PAW DFT in VASP 6.6.1, with static nuclei and a 600 eV cutoff, on a neutral periodic film of Ti6O12 with 14 Å of vacuum and a dipole correction. It was cut from the crystal's r²SCAN+rVV10 structure (indexed on a cell of 3.775, 3.775 and 9.530 Å at 90.0°, 90.0° and 90.0°), with a face of 3.775 × 3.775 Å at 90.0°. Energies are on a 2×3 k-mesh that is shifted off Γ. Levels are on a 4×4 one with Γ, which can miss a band's edge, and so are HSE06's energies, as differences from r²SCAN+rVV10's. One-shot HSE06 is HSE06's energy and levels on r²SCAN+rVV10's orbitals, without self-consistency. There is no vibrational energy, substrate or electrode. It began as the film that was found at that lattice with the help of the learned potential PET-MAD, whose search is in its own record, and r²SCAN+rVV10 then relaxed its atoms and its face's cell, with steps from PET-MAD. Areas are those before that, and its bonds are compared with the crystal's with that strain undone. Every atom was free, with no symmetry. The other functionals' values are single points on that structure and on its crystal's. By our own marks, a film keeps its phase if at most a twentieth of its middle layers' bonds break, as few are new, and as vectors they lie within 0.35 Å of the crystal's on average. A bond that moves by over 1.2 Å counts as broken.", "known_errors": ["r²SCAN+rVV10's bare surface energies, as means over Wulff shapes, against 17 measured on oxides, nearly all by calorimetry on powders: 28% off on average (our mark is 25%), and 7 are too large in size; the changes between them are 79% off (mark 50%), and 37 of 49 go the right way. This missed our marks. The measurements disagree too: monoclinic ZrO2 has 3.45 J/m² by its heat of solution (Radha et al., 2009), and 1.93 by that of adsorbing water (Drazin and Castro, 2015).", "r²SCAN+rVV10's shifts of the outer atoms, against 18 from diffraction on TiO2, Al2O3, MgO and ZnO: 64% off on average (our mark is 40%), and 12 are too large in size; 16 of 18 have the right sign. This missed our marks.", "The crystals' ionisation energies in HSE06, one-shot or self-consistent, against 9 from photoemission on oxides and GaN: 7% off on average (our mark is 10%), and 3 are too large in size; the changes between them are 71% off (mark 50%), and 24 of 27 go the right way. This missed our marks.", "A search with twice the effort, from another seed, found a lower form, by over 0.02 J/m², in 0 of 40 bare films that keep their phase. The largest gain was 0.00 J/m², or 0% of their mean surface energy.", "The records give the forms so found, but a film with no such start may have missed as much.", "In PBEsol, Quantum ESPRESSO's energies for each area differ from VASP's by 1.1% on average, in 82 of our bare films.", "On average over the 83 of our bare TiO2 films that had both, one-shot HSE06 differs from self-consistent HSE06 by 1.2% in the energy for each area, -0.04 eV (-0.4%) in the ionisation energy and +0.40 eV (+10.1%) in the gap.", "All these functionals put the anatase, brookite and α-PbO₂-type crystals under rutile, but calorimetry has the first two 27 and 7 meV per cation over it (Ranade et al., 2002), so comparisons of TiO2's phases are biased against rutile."], "thickness_at_the_crystal's_density_nm": 1.43, "r²SCAN+rVV10_phase": "Of the 18 bonds that its middle has as cut, it has broken 0, and it has made 0 new. As vectors they lie 0.33 Å from the crystal's. The coordination there is 5.5. So it keeps its phase.", "energies": {"about": "The film's energy over that of its crystal, for the area of its two faces, so it's their mean.", "surface_energy_J_per_m2": {"r²SCAN+rVV10": 1.098, "r²SCAN": 0.94, "PBEsol": 0.842, "LDA": 1.009, "one-shot HSE06": 0.857, "HSE06": 0.868, "spread_as_percent_of_the_main_value": 23}, "the_compound's_usual_phase": "rutile (P4₂/mnm)", "the_film's_energy_over_that_phase's_crystal_meV_per_cation": {"r²SCAN+rVV10": 321.2, "r²SCAN": 236.0, "PBEsol": 186.2, "LDA": 263.1, "one-shot HSE06": 163.7, "HSE06": 165.6}, "its_own_crystal's_part_of_that_meV_per_cation": {"r²SCAN+rVV10": -4.3, "r²SCAN": -42.5, "PBEsol": -63.4, "LDA": -35.8, "one-shot HSE06": -90.5, "HSE06": -91.7}}, "r²SCAN+rVV10_stress": {"principal_strains_percent": [1.05, -8.12], "energy_gained_by_freeing_the_lattice_meV_per_cation": 77.4}, "levels_eV": {"the_top's_vacuum_over_the_bottom's": {"r²SCAN+rVV10": 0.0, "r²SCAN": 0.0, "PBEsol": 0.0, "LDA": 0.0, "HSE06": 0.0}, "about_the_edges": "Against the vacuum beside each face. The film's own edges are its last filled and first empty levels, wherever in the film they lie. The crystal's edges are those of the bulk, placed by the mean potential at the middle layers' cations, so they leave out surface states and confinement.", "the_film's_own_edges": {"r²SCAN+rVV10": {"top": {"ionisation_energy": 7.61, "electron_affinity": 4.67}, "bottom": {"ionisation_energy": 7.61, "electron_affinity": 4.66}, "gap": 2.95}, "one-shot HSE06": {"top": {"ionisation_energy": 8.3, "electron_affinity": 3.8}, "bottom": {"ionisation_energy": 8.3, "electron_affinity": 3.8}, "gap": 4.5}, "HSE06": {"top": {"ionisation_energy": 8.32, "electron_affinity": 4.22}, "bottom": {"ionisation_energy": 8.31, "electron_affinity": 4.22}, "gap": 4.1}}, "the_crystal's_edges": {"r²SCAN+rVV10": {"top": {"ionisation_energy": 7.48, "electron_affinity": 4.93}, "bottom": {"ionisation_energy": 7.48, "electron_affinity": 4.93}, "gap": 2.55}, "one-shot HSE06": {"top": {"ionisation_energy": 8.17, "electron_affinity": 4.11}, "bottom": {"ionisation_energy": 8.17, "electron_affinity": 4.11}, "gap": 4.06}, "HSE06": {"top": {"ionisation_energy": 8.19, "electron_affinity": 4.52}, "bottom": {"ionisation_energy": 8.18, "electron_affinity": 4.51}, "gap": 3.67}}}, "r²SCAN+rVV10_structure": {"about": "Coordinations are Hoppe's effective ones, with their weighted bond lengths. An anion's charge is Bader's, with its hydrogens'. A face's anions are those down to 1.2 Å under its outer layer of cations.", "space_group_within_0.05_A": "Pmc2_1", "its_cut_leaves_two_like_faces": true, "the_crystal": {"coordination": 6.0, "bond_A": 1.945, "bader_charge_e": 2.36, "anions": ["4 O on 3 cations at 1.95 Å, -1.18 e"]}, "layers_of_cations_from_the_top": {"coordination": [4.9, 5.5, 5.5, 5.5, 5.5, 4.9], "bond_A": [1.903, 1.923, 1.923, 1.923, 1.923, 1.903], "bader_charge_e": [2.31, 2.34, 2.34, 2.34, 2.34, 2.31]}, "spacings_between_them_A": [2.359, 2.663, 2.401, 2.664, 2.359], "their_changes_from_the_crystal's_percent": [-1.0, 11.8, 0.8, 11.8, -1.0], "each_face's_anions_and_any_foreign_ones_inside": {"top": ["1 O on 2 cations at 1.86 Å, -1.13 e", "1 O on 3 cations at 1.95 Å, -1.19 e"], "bottom": ["1 O on 2 cations at 1.86 Å, -1.13 e", "1 O on 3 cations at 1.95 Å, -1.19 e"]}, "cell_A": [[3.814, 0.0, 0.0], [0.0, 3.468, 0.0], [0.0, 0.0, 27.8]], "fractional_positions": {"O": "0.4517 0.5005 0.7485; 0.9521 0.0003 0.7083; 0.4491 0.0007 0.6554; 0.9024 0.5004 0.6161; 0.1467 0.0004 0.5659; 0.5996 0.5004 0.5261; 0.0996 0.5004 0.4739; 0.6466 0.0004 0.4340; 0.4024 0.5004 0.3838; 0.9491 0.0006 0.3446; 0.4521 0.0003 0.2916; 0.9517 0.5004 0.2515", "Ti": "0.4521 0.0007 0.7238; 0.9598 0.0005 0.6390; 0.0889 0.5004 0.5432; 0.5889 0.5004 0.4568; 0.4597 0.0005 0.3610; 0.9520 0.0007 0.2762"}}, "run_times": ["a crystal's r²SCAN+rVV10 relaxation in VASP, with steps from PET-MAD, 2 runs (6 atoms): 218 to 370 s each on 8 vCPUs (AMD EPYC, Intel Xeon).", "a search of the faces with the learned potential PET-MAD, 2 runs (18 atoms): 114 to 303 s each on 16 vCPUs (AMD EPYC, Intel Xeon).", "a film's r²SCAN+rVV10 relaxation in VASP, with steps from PET-MAD, 3 runs (18 atoms): 314 to 2,248 s each on 8 vCPUs (AMD EPYC).", "a film's single points in VASP, in r²SCAN+rVV10, r²SCAN, PBEsol and the LDA, with Bader's charges by critic2 (18 atoms): 382 s on 8 vCPUs (AMD EPYC).", "a film's one-shot HSE06 single point in VASP, after one in r²SCAN+rVV10 (18 atoms): 292 s on 16 vCPUs (AMD EPYC).", "a film's HSE06 single point in VASP, after one in r²SCAN+rVV10 (18 atoms): 3,401 s on 32 vCPUs (AMD EPYC).", "a crystal's single points in VASP, in r²SCAN+rVV10, r²SCAN, PBEsol and the LDA, with Bader's charges by critic2, 3 runs (6 atoms): 78 to 302 s each on 8 vCPUs (AMD EPYC).", "a crystal's one-shot HSE06 single point in VASP, after one in r²SCAN+rVV10, 3 runs (6 atoms): 133 to 351 s each on 8 vCPUs (AMD EPYC).", "a crystal's HSE06 single point in VASP, after one in r²SCAN+rVV10, 2 runs (6 atoms): 1,172 to 1,873 s each on 16 vCPUs (AMD EPYC).", "a crystal's HSE06 single point in VASP, after one in r²SCAN+rVV10 (6 atoms): 2,179 s on 32 vCPUs (AMD EPYC).", "a crystal's r²SCAN+rVV10 relaxation in VASP, with steps from PET-MAD, 2 runs (12 to 24 atoms): 394 to 976 s each on 16 vCPUs (AMD EPYC, Intel Xeon)."]}